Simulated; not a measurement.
{"formula": "Ba2Ca2BiSbO", "space_group": "I4mm", "property": "dielectric response", "method": {"name": "r²SCAN perturbation theory for the field, and r²SCAN+rVV10 finite displacements for the vibrations, at 0 K", "program": "dft", "known_error": "In our tests against measurements, in r²SCAN, electronic permittivities of main-group and closed-shell compounds were typically 4% too high (65 crystals), and static ones from 20 to 40 were 16% off (20, mostly measured at room temperature)."}, "notes": ["In our tests on crystals that have gaps under 1.5 eV and no Pb or Bi, the electronic permittivity was up to 40% off.", "The indices and the reflectance, at normal incidence, hold well below the gap and above the vibrations, and the polarisability is by Clausius and Mossotti's relation. A single permittivity is a mean over directions, and the single index and the reflectance follow from the mean electronic permittivity. The principal indices are listed lowest first, and the birefringence is their spread.", "Tensors have x along a and y in the plane of a and b, and a Born tensor is that of the atom at its site's listed position, with a row for each direction of the field. An element's sites are numbered in the structure's order.", "The listed frequencies are harmonic, at Γ and transverse, with each degenerate set given once. Stability away from Γ wasn't calculated.", "The static permittivity is for a cell that keeps its shape, so it leaves out any part from a piezoelectric strain.", "The remaining notes are on the crystal's structure and ground state.", "The ground state's two gaps alone don't show whether spin–orbit coupling has inverted the bands.", "Without spin–orbit coupling, the gap in r²SCAN+rVV10 of a compound of Pb, Bi or Po can be far wider than the real one, as it is in PbTe and Bi₂Te₃.", "With spin–orbit coupling a gap in r²SCAN+rVV10 is usually too narrow, unless the bands are inverted, so it needn't be nearer the real one than the gap without."], "caution": "Some of these results are doubtful; see the notes after them.", "values": {"static_permittivity": 20.5, "electronic_permittivity": 8.45, "ionic_permittivity": 12.1, "refractive_index": 2.91, "principal_refractive_indices": [2.694, 3.009, 3.009], "birefringence": 0.315, "reflectance_below_the_gap": 0.238, "electronic_polarisability_Å3_per_formula_unit": 36.3, "static_permittivity_tensor": [[20.5, 0, 0], [0, 20.5, 0], [0, 0, 20.6]], "electronic_permittivity_tensor": [[9.05, 0, 0], [0, 9.05, 0], [0, 0, 7.26]], "born_charges_e": [{"site": "Ba1", "mean": 2.62, "tensor": [[2.73, 0, 0], [0, 2.73, 0], [0, 0, 2.42]]}, {"site": "Ba2", "mean": 2.55, "tensor": [[2.72, 0, 0], [0, 2.72, 0], [0, 0, 2.22]]}, {"site": "Ca", "mean": 2.23, "tensor": [[2.74, 0, 0], [0, 1.91, 0], [0, 0, 2.04]]}, {"site": "Bi", "mean": -3.13, "tensor": [[-3.34, 0, 0], [0, -3.34, 0], [0, 0, -2.73]]}, {"site": "Sb", "mean": -3.32, "tensor": [[-3.45, 0, 0], [0, -3.45, 0], [0, 0, -3.06]]}, {"site": "O", "mean": -3.18, "tensor": [[-3.3, 0, 0], [0, -3.3, 0], [0, 0, -2.93]]}], "infrared_active_frequencies_cm-1": [57, 72, 88, 96, 101, 107, 123, 149, 192, 254, 294], "permittivity_that_each_adds": [0.08, 3.45, 0.0, 2.6, 0.42, 0.07, 2.84, 0.0, 0.42, 1.6, 0.57], "other_optical_frequencies_cm-1": [159], "highest_polar_longitudinal_frequency_cm-1": 330}, "structure": {"cell": {"a": 4.908, "c": 17.73}, "sites": [["Ba", "2a", 0, 0, 0], ["Ba", "2a", 0, 0, 0.3293], ["Ca", "4b", 0, 0.5, 0.1623], ["Bi", "2a", 0, 0, 0.7914], ["Sb", "2a", 0, 0, 0.5368], ["O", "2a", 0, 0, 0.1616]], "relaxed_in": "r²SCAN+rVV10", "starting_structure": "a calculated one from the Open Quantum Materials Database"}, "ground_state": {"method": "r²SCAN+rVV10", "program": "dft", "energy_above_hull_meV_per_atom": 1, "magnetic_order": "none"}, "notes_on_the_results": {"notes": ["The least direct gap is only 0.65 eV in r²SCAN+rVV10, whose gaps are usually too narrow, and spin–orbit coupling is left out, so the electronic permittivity and the figures that follow from it may be far off.", "Of the 12.1 that the ions add to the mean permittivity, 3.45 comes from the vibration at 72 cm⁻¹ (kinetic energy 58% Ba and 34% Bi), 2.84 from that at 123 cm⁻¹ (75% Ca and 21% Sb) and 2.60 from that at 96 cm⁻¹ (63% Ba and 24% Bi). The polar vibrations' mean frequency, weighted by what each adds and taken over inverse squares, is 99 cm⁻¹.", "The lowest optical vibration's kinetic energy is 45% Ba, 32% Bi and 22% Sb, and the highest one's 58% O and 40% Ca.", "Spin–orbit coupling more than halves the gap in r²SCAN+rVV10, so these values, which leave it out, may be far off."]}, "run_times": {"this_property": ["r²SCAN+rVV10 finite-difference Γ-point phonons with their ground state (7 atoms, 243 k-points): 75 s on 16 vCPUs (AMD EPYC).", "r²SCAN DFPT permittivity and Born charges with their ground state (7 atoms, 243 k-points, further k-points of its own for the field's response): 44 s on 16 vCPUs (AMD EPYC).", "Together these used 32 vCPU-minutes."]}}